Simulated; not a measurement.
{"film": "amorphous In–Ga–Zn oxide (In:Ga:Zn = 3:1:2)", "defect": "one added H", "method": "Plane-wave PAW DFT in VASP 6.6.1, with the potentials In_d, Ga_d_GW, Zn, O and H, at 450 eV, in a periodic amorphous cell of about 72 metal atoms, made self-consistent at the one k-point (¼, ¼, ¼). Each run begins with a rough one in PBEsol, which in a charged cell gives a BRMIX warning, as it starts from neutral atoms. Every run is a single point at a structure that r²SCAN relaxed in our DFT code, in a cell that a learned potential had quenched. A defect's structure is a minimum from a search about one site. It needn't be the lowest there, nor its charge the stable one. The cell has one defect for about 100 O, and a uniform background cancels any charge. Its O are matched to the perfect film's by the least movement, which also names any vacant site, and a distance from the defect is from the nearest of that site and its H. r²SCAN and LAK are meta-GGAs, and HSE06 is a screened hybrid. A quadrupole coupling, as NMR sees it, is C_Q = eQV_zz/h, where V_zz is the largest principal value in size of the electric field gradient at the nucleus, with the atoms at rest and no spin. η is that tensor's asymmetry, from 0 to 1, and near 1 the sign of C_Q means little. Q is 2.85783 for ²H, −25.58 for ¹⁷O, 772 for ¹¹⁵In, 107 for ⁷¹Ga and 122 for ⁶⁷Zn, in mb (Pyykkö, Mol. Phys. 116, 1328, 2018), the last good to 8%. The cores are frozen, so their polarisation is left out. The atoms described are any H, any hydroxyl's O, the nearest metal to any H on metal and, where electrons are trapped, the nearby metal or pair of metals whose spheres gain most s electrons in r²SCAN. Beside an H, those must also match the metals that hold the electrons in our DFT code. If that leaves no O or no metal, the most changed one is added, which is that within 4 Å whose 1s level the defect moves most, up or down. In, Ga and Zn count as bonded to O within 2.65, 2.35 and 2.5 Å, and to H within 2.45, 2.2 and 2.25, and H to O within 1.3.", "film's_making": "The film is modelled by 7 cubic, periodic and stoichiometric cells of 168 atoms, with no surface and no hydrogen of their own. A learned potential cooled each from a melt, at 10 K/ps from 1,900 to 700 K, at no pressure. 1 more of this film's cells was dropped for beginning to crystallise. r²SCAN relaxed the cells to zero pressure, though a cube keeps a shear stress of about 1 GPa, and aged them: it put a vacancy (neutral, and +2) or a proton at each O, or a hydride beside each metal atom, relaxed, undid that and relaxed again, and kept any form that was over 0.04 eV lower with no O–O or metal–metal bond. A wider search can still find lower ones. A sputtered or ALD film isn't made so, and its structure may differ.", "known_errors": "Against PySCF's r²SCAN with all electrons in 11 small molecules, the gradients at In, Ga and Zn were on average 10 to 12% too small with the usual potentials, and 2 to 4% with semicore ones, which free the next s and p shells. With either they were about 4% too small at O, and 3% too large at H. In four cells of amorphous InGaZnO₄, semicore potentials raised In's by 10%, Ga's by 9% and Zn's by 4%. No value here is corrected for that. In five defects' cells with the usual potentials, a cutoff of 600 eV or four k-points moved an element's in r²SCAN by under 1% on average. No larger cell was tried, and no second code has repeated a film.", "lab_check": "Against seven measured couplings of Zn, Ga and O in crystalline oxides and hydroxides, r²SCAN's median miss was 20%, which misses our bar of 15%, LAK's 20% and HSE06's 18%. r²SCAN's were 20 to 26% too small at three Ga, 43% at the one Zn, and up to 17% too large at three O. With semicore potentials, which we tried afterwards, its median miss was 18%. We found none at In or H, or in a film.", "series": "Quadrupole couplings: added H atoms in amorphous In–Ga–Zn oxide (In:Ga:Zn = 3:1:2)", "cell": {"name": "cell 1, site 154", "atoms_with_no_defect": "In36 Ga12 Zn24 O96", "side_Å": 12.97, "film's_density_g/cm³": 6.19}, "charge": "−1", "hydrogen_is": "a hydroxyl", "atoms_within_4_Å_of_the_defect_or_described_below,_by_their_numbers_in_this_cell,_xyz_in_Å": "H 168: 0.00 0.00 0.00; O 161: -0.87 -0.51 -0.18; O 74: 1.29 0.78 0.05; Zn 52: -0.52 -2.00 -1.38; O 154: 0.94 -0.81 -2.30; Zn 68: -0.40 0.62 -2.52; Ga 41: 2.38 -0.46 -1.00; Zn 49: 0.59 2.54 -0.44; In 32: -2.09 -0.69 1.56; Zn 69: 1.95 1.07 1.90; O 109: -2.17 1.39 -1.83; O 126: 0.29 1.19 2.91; O 134: -1.00 3.13 0.55; O 144: 3.11 -1.10 0.67; Zn 59: -2.70 2.05 -0.07; O 79: 0.28 -2.90 1.84; O 132: -2.58 1.31 1.91; O 128: 0.27 2.49 -2.44; O 76: 0.06 -3.75 -1.02; In 3: -1.11 2.65 2.62; In 18: 2.16 -2.20 2.37; O 162: 3.38 0.91 -1.82; In 21: -3.04 -2.97 0.53", "about_this_form": ["In r²SCAN this form's highest filled level lies over the conduction edge or within 0.3 eV of it, so in a larger cell the band may take its electrons.", "Its H is bonded as at charge +1, and metals nearby trap the two further electrons. Except in Ga-rich films with no In, such forms nearly always lie over their site's form at +1 in HSE06, even with the Fermi level at the conduction edge.", "The film doesn't go back once this defect is undone, so its changes include a lasting rearrangement."], "nuclei": [{"nucleus": "²H of atom 168", "is": "a hydroxyl's H", "neighbours_(and_how_many_O_each_metal_has)": "nearest O at 1.023 and 1.51 Å; its O has Zn at 1.94 Å (4 O), In at 2.13 Å (4 O)", "C_Q_MHz": {"r²SCAN": 0.144, "LAK": 0.139, "HSE06": 0.143}, "η": {"r²SCAN": 0.13, "LAK": 0.14, "HSE06": 0.13}}, {"nucleus": "¹⁷O of atom 161", "is": "a hydroxyl's O", "neighbours_(and_how_many_O_each_metal_has)": "Zn at 1.94 Å (4 O), In at 2.13 Å (4 O); H at 1.023 Å", "from_the_defect_Å": 1.02, "in_the_perfect_film": "Zn at 1.99 Å (4 O), Zn at 2.09 Å (4 O), In at 2.09 Å (6 O), In at 2.15 Å (5 O)", "moved_from_there_Å": 1.09, "in_the_perfect_film_in_r²SCAN": {"C_Q_MHz": 1.71, "η": 0.67}, "C_Q_MHz": {"r²SCAN": 5.47, "LAK": 5.31, "HSE06": 5.59}, "η": {"r²SCAN": 0.23, "LAK": 0.34, "HSE06": 0.22}}, {"nucleus": "¹¹⁵In of atom 21", "is": "a metal with a share of the trapped electrons", "neighbours": "O at 2.03, 2.17 and 2.17 Å; nearest metal In at 2.67 Å", "from_the_defect_Å": 4.28, "in_the_perfect_film": "O at 2.02, 2.13, 2.14, 2.15 and 2.30 Å; nearest metal In at 2.92 Å", "moved_from_there_Å": 0.4, "s_electrons_gained_in_r²SCAN": 0.18, "in_the_perfect_film_in_r²SCAN": {"C_Q_MHz": -252, "η": 0.61}, "C_Q_MHz": {"r²SCAN": 419, "LAK": 427, "HSE06": 443}, "η": {"r²SCAN": 0.61, "LAK": 0.66, "HSE06": 0.64}}, {"nucleus": "¹¹⁵In of atom 32", "is": "a metal with a share of the trapped electrons", "neighbours": "O at 2.10, 2.12, 2.13 and 2.42 Å; nearest metal In at 2.67 Å", "from_the_defect_Å": 2.7, "in_the_perfect_film": "O at 2.09, 2.22, 2.23, 2.23, 2.27 and 2.29 Å; nearest metal Zn at 2.97 Å", "moved_from_there_Å": 1.45, "s_electrons_gained_in_r²SCAN": 0.12, "in_the_perfect_film_in_r²SCAN": {"C_Q_MHz": -151, "η": 0.44}, "C_Q_MHz": {"r²SCAN": 288, "LAK": 290, "HSE06": 305}, "η": {"r²SCAN": 0.74, "LAK": 0.81, "HSE06": 0.77}}], "other_atoms_within_4_Å": {"columns": "the atom (and its neighbours), its distance from the defect in Å, C_Q in MHz in the perfect film in r²SCAN, the same here in r²SCAN, LAK and HSE06, and η here in r²SCAN", "rows": ["O 74 (GaZn2, was InGaZn2) 1.51 2.04 3.10 -2.93 3.24 0.99", "Zn 52 (4 O) 2.48 -13.6 -25.4 -25.8 -26.8 0.75", "O 154 (InGaZn2) 2.61 2.91 2.71 2.57 2.85 0.27", "Zn 68 (4 O) 2.62 17.9 16.5 17.0 17.0 0.69", "Ga 41 (5 O) 2.62 -18.5 11.2 11.3 11.5 0.30", "Zn 49 (4 O) 2.65 16.2 14.3 14.6 14.7 0.42", "Zn 69 (4 O) 2.92 25.2 27.6 28.1 27.9 0.24", "O 109 (InZn3) 3.16 0.46 -1.55 -1.47 -1.58 0.55", "O 126 (In2Zn, was In3Zn) 3.16 2.22 5.75 5.28 6.03 0.16", "O 134 (InZn3, was InZn2) 3.33 4.55 -1.99 -1.88 -2.03 0.90", "O 144 (In3Ga) 3.36 -2.95 2.80 2.79 2.82 0.75", "Zn 59 (5 O, was 4 O) 3.39 29.2 30.4 31.1 30.8 0.36", "O 79 (In3, was In4) 3.44 3.02 3.33 -3.11 3.59 0.97", "O 132 (In3Zn) 3.47 3.89 -3.09 -2.99 -3.24 0.62", "O 128 (InGaZn2) 3.50 -3.09 -3.42 -3.26 -3.50 0.33", "O 76 (InZn2) 3.89 4.50 4.21 3.98 4.35 0.85", "In 3 (4 O) 3.89 266 284 278 299 0.92", "In 18 (6 O) 3.89 83 169 168 177 0.98", "O 162 (InGa2) 3.95 6.38 6.16 5.74 6.42 0.18"]}, "run_times": ["r²SCAN ground state, with core levels and field gradients, in VASP, 2 runs (168 to 169 atoms): 529 to 676 s each on 16 vCPUs (AMD EPYC, Intel Xeon).", "LAK ground state, with core levels and field gradients, in VASP (169 atoms): 1,084 s on 16 vCPUs (AMD EPYC).", "HSE06 ground state, with core levels and field gradients, in VASP (169 atoms): 3,475 s on 16 vCPUs (AMD EPYC)."]}